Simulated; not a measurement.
{"formula": "CaCoSi2", "space_group": "R-3m", "property": "magnetocrystalline anisotropy and orbital moments", "method": {"name": "r²SCAN with spin–orbit coupling, in the projected form, by second variation, summed by tetrahedra", "program": "dft", "known_error": "On 20 ferromagnetic metals in our tests, given their measured structures and orders, it had the measured easy direction for 16 and the anisotropy constant within a factor of two for 10, but another order can reverse its sign. r²SCAN has no unique form for spins that can tilt. On 60 random magnets with small cells, in the DFT code but with smearing, older PAW data and coarser k-meshes, the spin–orbit part in its multicollinear form, which we trust less, differed from the projected form's by a median of 21%, and had the other sign for 6. In the projected form, second variation came within 10% of self-consistent runs for 56 of the 58 of those that had both."}, "notes": ["The anisotropy is for 0 K, and includes the dipolar energy. We haven't tested the orbital moments against measurements.", "The remaining notes are on the crystal's structure and ground state.", "r²SCAN puts the magnetic metals Cr, Fe and Co too low in energy beside many of their compounds, so one that has been made can seem unstable, most of all where that element is among its competing phases.", "r²SCAN can give a metal moments that are too large, or that the real one lacks, and can choose the wrong order."], "values": {"anisotropy_constant_MJ_per_m3": -0.41, "anisotropy_energy_meV_per_magnetic_atom": -0.18, "easy_plane_at_right_angles_to": "c", "direction_is_clear_of_the_k_point_error": true, "spin_magnetisation_T": 0.15, "orbital_moments_μB": {"spins along c": {"Co": 0.016, "Si": 0.001}, "spins along a": {"Co": 0.053, "Si": 0.003}}}, "structure": {"cell": {"a": 3.869, "c": 15.853}, "sites": [["Ca", "3a", 0, 0, 0], ["Co", "3b", 0, 0, 0.5], ["Si", "6c", 0, 0, 0.2038]], "relaxed_in": "r²SCAN", "starting_structure": "a calculated one from the Alexandria database"}, "ground_state": {"method": "r²SCAN", "program": "dft", "energy_above_hull_meV_per_atom": 54, "magnetic_order": "ferromagnetic"}, "notes_on_the_results": {"notes": ["Spin–orbit coupling is added to the collinear state by second variation. In r²SCAN the spin moments within atomic spheres are Ca 0.03, Co 0.78 μB.", "The spins lie in the plane at right angles to c. Along c they cost 0.177 meV per magnetic atom more, so K = −0.41 MJ/m³, to within about 0.01 from the k-points and how they are summed.", "In meV per magnetic atom, the energy along a less that along c is made of −0.170 from spin–orbit coupling in second variation with smearing, −0.007 from removing the smearing and +0.000 from the dipolar fields between the atoms (without a sample's shape). Half the change in each element's spin–orbit energy is Ca +0.004, Co −0.166, Si −0.006. That splits what two elements cause together equally between them, and would add up to the first part if second order were exact.", "Orbital moments are means over a site's atoms, projected on orthogonalised (Löwdin) atomic orbitals, in second variation, and positive where parallel to the atom's spin.", "The anisotropy field 2|K|/M would be 6.8 T, but no field, magnetic hardness or energy product is given as a value where μ₀M is under 0.2 T.", "The dipolar part is summed over the spin density of the run without spin–orbit coupling. It leaves out each atom's field on itself, taking an atom to be all the points that lie nearest to it. With touching spheres as the atoms, it would be −0.001 meV per magnetic atom, in place of +0.000.", "In its projected form, r²SCAN sees the spin density only along the direction that is being tested, so a tilt of the spins away from that direction has no exchange field.", "The finest k-mesh has 5,400 points. The directions' energies are summed on it by tetrahedra, which have no smearing but converge more slowly with the k-mesh. The density, the spin and orbital moments and the elements' shares have a Gaussian smearing of 0.1 eV. The PAW data and the cutoff, of 561 eV, are the defaults of the DFT code.", "The remaining notes are on the crystal's structure and ground state.", "Another structure of this formula, one from Alexandria in space group P2_1/m, lies 37 meV per atom below the crystal."]}, "run_times": {"this_property": ["r²SCAN single point (4 atoms, 675 k-points, spin-polarised): 25 s on 4 vCPUs (Intel Xeon).", "NumPy and SciPy, dipolar sum over the spin density: 4 s on 4 vCPUs (Intel Xeon).", "r²SCAN single point with force-theorem magnetic anisotropy, continued from the converged state (4 atoms, 675 k-points, 5,400-point k-mesh for the non-self-consistent bands, spin-polarised): 2.2 min on 4 vCPUs (Intel Xeon).", "Together these used 11 vCPU-minutes."]}}